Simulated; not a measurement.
{"formula": "Nb12CuSn3", "space_group": "Pmmm", "property": "optical response and colour of a metal", "method": {"name": "r²SCAN", "program": "dft", "known_error": "In our tests on 21 metals, its reflectance near 633 nm missed the measured one by 4 percentage points in the median, but by 19 to 28 in copper, TiN and AuAl₂, and in an earlier test by 38 in VN."}, "notes": ["The spectrum is that of independent particles, without local fields or spin–orbit coupling. The free electrons' damping isn't calculated, but taken as 0.1 eV. The transitions between bands are smeared by 0.1 eV, and their lifetimes, which would smooth peaks and dips, are left out.", "A reflectance is a flat surface's at normal incidence, and the colour is that of its mirror reflection in daylight. They and ε are means over polarisations. The film is free-standing and has that mean ε, and the sunlight is AM1.5G. The sphere is far smaller than the wavelength, and a value for a range is a mean over photon energy.", "The lowest plasmon is taken as the first energy at which ε₁ rises through zero with an ε₂ under 2, or under 5 if that zero is sharp. The strongest peak of energy loss can lie far higher. Over 8 eV ε₁ often grazes zero, so the plasmon can be many eV wide, and another zero could have counted. Its energy hasn't been tested against measurement."], "structure": {"cell": {"a": 5.246, "b": 5.262, "c": 10.523}, "sites": [["Nb", "2m", 0, 0.2598, 0], ["Nb", "2n", 0, 0.244, 0.5], ["Nb", "2s", 0.5, 0, 0.1172], ["Nb", "2s", 0.5, 0, 0.3707], ["Nb", "4x", 0.2519, 0.5, 0.2419], ["Cu", "1f", 0.5, 0.5, 0], ["Sn", "1h", 0.5, 0.5, 0.5], ["Sn", "2q", 0, 0, 0.2499]], "relaxed_in": "r²SCAN", "starting_structure": "a calculated one from the Alexandria database"}, "values": {"unscreened_plasma_energy_of_free_electrons_eV": 2.69, "least_unscreened_plasma_energy_over_polarisations_eV": 2.48, "polarisation_of_plasmon_and_onset": "along a", "lowest_plasmon_eV": 18.88, "interband_onset_eV": null, "reflectance_percent": {"450 nm": 55, "550 nm": 57, "633 nm": 62, "650 nm": 62}, "permittivity_at_633_nm": {"ε1": -4.4, "ε2": 28}, "interband_ε2": {"0.5 eV": 120, "0.75 eV": 74, "1 eV": 41, "1.25 eV": 35, "1.5 eV": 35, "2 eV": 26, "3 eV": 19, "5 eV": 9.8}, "plasmonic_quality_−ε1/ε2_at_633_nm": 0.16, "colour_CIELAB": {"L*": 81, "a*": 2, "b*": 3, "C*": 3}, "sunlight_absorbed_by_an_opaque_piece_percent": 37, "daylight_through_a_10_nm_film_percent": 18, "width_of_hyperbolic_range_eV": 0.0, "absorption_of_a_small_sphere_in_water_um2_per_um3": {"400 to 700 nm": 12, "700 to 1350 nm": 4.0}, "mean_interband_ε2_from_800_to_2500_nm": 55}, "ground_state": {"method": "r²SCAN", "program": "dft", "energy_above_hull_meV_per_atom": 45, "magnetic_order": "none"}, "notes_on_the_results": {"notes": ["The free electrons' plasma energy is 2.69 eV (2.9 along a, 2.7 along b and 2.5 along c). The plasmon is given for light polarised along a, where the crystal conducts best. With the transitions between bands, the lowest plasmon lies at 18.88 eV, where that polarisation's ε₁ rises through zero and ε₂, with the free electrons' part, is 0.47.", "For light polarised along a, the ε₂ of the transitions between bands is already over 1 at 0.3 eV, the lowest energy that is looked at, so no onset is given. A clear window, in which it stays under 1 just above the plasmon, is looked for only where the plasmon lies under 5 eV.", "The absorption of a small sphere of it in water has no strong, clear peak between 0.5 and 5 eV, but rises to 55 μm² per μm³ by 5 eV. The sphere's plasmon needs ε₁ near −3.5 and a small ε₂.", "From 1.20 eV to 1.73 eV, ε₁ is negative for one polarisation and positive for another. But to count as hyperbolic it has to be larger in size than ε₂ in both, and no such range is 0.05 eV wide. Within that stretch it comes nearest at 1.31 eV, where ε is −0.36 + 37i along a, −4.6 + 36i along b and 4.4 + 34i along c."]}, "run_times": {"this_property": ["r²SCAN single point with independent-particle optics (16 atoms, 196 k-points, 98-point k-mesh for the optics, 256 bands, k·p interpolation between the k-points): 8.2 min on 4 vCPUs (Intel Xeon)."]}}